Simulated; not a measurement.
{"formula": "Pb2HgO2(SO4)", "space_group": "P-1", "property": "band gap", "method": {"name": "HSE06, without phonons or spin–orbit coupling, but for the values that name the coupling", "program": "dft", "known_error": "In our tests on 150 semiconductors to which it gave 1 to 4 eV, HSE06 missed the measured gap by 0.3 eV on average, and was up to about 1 eV too narrow in ionic ones."}, "notes": ["HSE06's band edges were sought on its k-mesh, at points where the ground state's bands lie at or near their edges, and where its own levels pointed to a narrower gap. So a place that symmetry doesn't fix is usually taken from those bands, and is only rough.", "The change that spin–orbit coupling makes to the gap is from HSE06 made self-consistent with it.", "In our tests on 16 gaps under 4 eV, HSE06 with the coupling was 0.2 eV narrower than measured on average, and it can be 1 eV narrower in an ionic crystal.", "Coordinates of k are in the reciprocal axes of the conventional cell."], "caution": "The crystal's structure or ground state is in some doubt; see the notes after the results.", "values": {"band_gap_eV": 3.81, "gap_type": "indirect", "valence_top_at": "near k = (0.52, −0.21, 0.01)", "conduction_bottom_at": "zone-boundary point k = (0, 0.5, 0)", "least_direct_gap_eV": 3.93, "least_direct_gap_at": "zone-boundary point k = (0, 0.5, 0)", "band_gap_with_spin_orbit_eV": 3.69, "least_direct_gap_with_spin_orbit_eV": 3.8}, "structure": {"cell": {"a": 6.449, "b": 7.037, "c": 7.637, "alpha": 98.6, "beta": 91.23, "gamma": 110.35}, "sites": [["Pb", "2i", 0.1817, 0.2541, 0.4243], ["Pb", "2i", 0.208, 0.2635, 0.8937], ["Hg", "2i", 0.3207, 0.7905, 0.3424], ["S", "2i", 0.2992, 0.7433, 0.8259], ["O", "2i", 0.0631, 0.8902, 0.3571], ["O", "2i", 0.1332, 0.5532, 0.7224], ["O", "2i", 0.1914, 0.8966, 0.8754], ["O", "2i", 0.3783, 0.688, -0.0111], ["O", "2i", 0.417, 0.2991, 0.6636], ["O", "2i", 0.5121, 0.1718, 0.2808]], "relaxed_in": "r²SCAN+rVV10", "starting_structure": "a calculated one from the Open Quantum Materials Database"}, "ground_state": {"method": "r²SCAN+rVV10", "program": "dft", "energy_above_hull_meV_per_atom": 0, "band_gap_eV": 2.98, "band_gap_with_spin_orbit_eV": 2.89, "magnetic_order": "none"}, "notes_on_the_results": {"notes": ["The remaining notes are on the crystal's structure and ground state.", "The crystal's relaxation moved far from the starting structure."]}, "run_times": {"this_property": ["HSE06 single point with band energies, 2 runs (20 atoms): 14 s (12 k-points, bands at 1 k-point) and 29 s (36 k-points, bands at 7 k-points) on 16 vCPUs (AMD EPYC).", "HSE06+SOC single point with band energies (20 atoms, 12 k-points, bands at 1 k-point): 37 s on 32 vCPUs (AMD EPYC).", "Together these used 31 vCPU-minutes."]}}